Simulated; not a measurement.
{"material": "amorphous Al₄₉Y₂₄Hf₁₈Zr₉ oxide", "family": "amorphous high-κ oxides", "design": {"base": "Al", "second": "Hf", "second_percent": 18, "third": "Y", "third_percent": 24, "fourth": "Zr", "fourth_percent": 9, "nitrogen": 0}, "nominal_atomic_percent": {"Al": 18.6, "Hf": 6.83, "O": 62.05, "Y": 9.11, "Zr": 3.42}, "method": "One cell of this glass, which learned potentials quenched from the melt and DFT then relaxed. One cell's values scatter about the glass's. Springs kept the hot anions from pairing. So fast a quench leaves more disorder than a real glass has, and the composition may really crystallise or unmix. VASP then calculated the cells in r²SCAN+rVV10 at one k-point, without spin. A cell counts as relaxed if no force is over 0.15 eV/Å. A learned potential proposes how the ions follow a strain or a field, and directions in which it slides are pinned. That can leave one cell's modulus a fifth too high. The moduli are Voigt's averages, an upper bound. Neighbours are counted within 1.32 times the cation's usual distance to its three nearest anions, and their means are over the cations. The mean bond length averages each kind of bond's median. The formation energy is from the elements' crystals and molecules, whose runs had their own cutoff and k-meshes, with no correction. The electrons' responses are plain r²SCAN's. The spectrum is of independent electrons on a finer mesh, with the empty bands raised by HSE06's shift. Tauc's line is fitted where α is 30,000 to 200,000 per cm, and no gap is given where it ends well below the cells' lowest transitions. The index is at 633 nm, from ε∞ in a finite field, with that spectrum's dispersion.", "check_against_measurements": {"summary": "Against measurements on dense films and bulk glasses of oxides and oxynitrides, this method's mean error, and its root-mean-square error in a change, were: density 1% low and 5% (45 cases); Young's modulus 18% low and 21% (29 cases); index 1% high and 3% (34 cases); dielectric constant κ 3% low and 37% (76 cases); Tauc gap 13% low and 23% (31 cases, and 1 with no value). Over amorphous materials of all sorts, they were 1% high and 2% for 50 bond lengths, and 1% high and 13% for 53 coordination numbers. No formation energy or thermal conductivity was compared.", "properties": {"density": {"bar": "met", "least_change_taken_as_resolved": "12%"}, "Young's modulus": {"bar": "missed, with an error in a change of 21% (23% among films), against a bar of 11% and 64% for predicting no change", "least_change_taken_as_resolved": "26%"}, "refractive index": {"bar": "missed, with an error in a change of 4.1% among films, against a bar of 3.5% and 19% for predicting no change", "least_change_taken_as_resolved": "7%"}, "dielectric constant κ": {"bar": "missed, with an error in a change of 37% (45% among films), against a bar of 15% and 90% for predicting no change", "least_change_taken_as_resolved": "57%"}, "Tauc gap": {"bar": "missed, with an error in a change of 23%, against a bar of 9% and 39% for predicting no change", "least_change_taken_as_resolved": "26%"}, "mean bond length": {"bar": "missed, with an error in a change of 2.7% among films, against a bar of 2% and 22% for predicting no change", "least_change_taken_as_resolved": "4%"}, "mean coordination number": {"bar": "missed, with an error in a change of 13% (15% among films), against a bar of 10% and 69% for predicting no change", "least_change_taken_as_resolved": "17%"}}}, "atoms_in_the_cell": {"Al": 19, "Hf": 7, "O": 62, "Y": 9, "Zr": 3}, "density_g_per_cm3": 5.157, "youngs_modulus_gpa": 125.737, "mean_coordination": 5.289, "mean_bond_length_angstrom": 2.026, "formation_energy_ev_per_atom": -3.514, "bulk_modulus_gpa": 108.712, "shear_modulus_gpa": 48.093, "failures": [], "structure_from_the_learned_potential": {"cubic_cell_side_angstrom": 10.758, "positions_angstrom": {"Al": [[4.375, 10.371, 6.409], [0.243, 3.779, 5.445], [2.377, 8.295, 7.885], [6.345, 6.306, 7.333], [3.099, 3.75, 4.119], [4.331, 2.761, 6.533], [3.245, 2.841, 1.366], [8.844, 5.543, 6.921], [0.34, 7.26, 5.823], [7.134, 6.99, 3.336], [6.48, 8.283, 0.368], [0.623, 2.517, 2.371], [6.081, 4.778, 4.982], [4.335, 7.303, 9.692], [1.671, 1.466, 5.947], [4.651, 4.278, 9.143], [1.152, 0.007, 8.978], [6.898, 2.151, 8.587], [1.105, 6.023, 3.407]], "Hf": [[0.391, 9.986, 3.437], [8.447, 8.938, 5.763], [2.218, 2.621, 9.363], [6.936, 9.631, 8.35], [4.253, 5.973, 1.999], [8.875, 4.266, 2.919], [9.412, 1.551, 0.461]], "O": [[0.318, 7.986, 0.29], [5.251, 5.908, 8.807], [9.458, 6.109, 10.648], [10.511, 3.353, 3.766], [7.82, 5.733, 8.317], [8.572, 2.741, 9.686], [3.407, 8.713, 10.684], [7.489, 7.626, 1.708], [9.826, 7.021, 7.032], [7.751, 1.135, 1.38], [2.061, 9.957, 2.26], [7.471, 5.549, 5.837], [5.573, 8.624, 9.529], [6.271, 0.609, 9.263], [9.871, 4.173, 6.824], [4.176, 9.415, 4.963], [1.39, 0.203, 4.777], [2.783, 5.5, 3.779], [10.67, 2.054, 6.014], [10.299, 8.627, 5.029], [9.94, 3.293, 1.301], [6.85, 7.992, 7.087], [10.744, 5.486, 2.168], [1.996, 7.627, 6.259], [5.3, 6.752, 0.476], [3.575, 3.416, 7.994], [1.556, 2.845, 0.693], [2.324, 2.649, 2.972], [7.962, 8.772, 10.125], [6.071, 3.388, 9.598], [8.531, 10.64, 4.74], [7.12, 8.418, 4.283], [8.689, 6.193, 3.359], [9.53, 9.266, 2.287], [3.785, 7.817, 2.753], [0.398, 5.665, 4.998], [4.293, 1.39, 1.315], [5.735, 5.953, 3.566], [8.826, 9.59, 7.661], [8.239, 1.621, 7.463], [2.425, 6.092, 1.126], [10.636, 0.921, 2.165], [10.416, 0.745, 9.621], [3.532, 3.817, 10.462], [3.567, 1.207, 6.171], [7.315, 3.462, 4.125], [5.999, 2.656, 7.039], [2.82, 6.951, 8.883], [5.992, 0.781, 3.634], [5.734, 9.629, 1.358], [0.83, 7.735, 3.016], [6.142, 10.562, 6.631], [7.411, 4.2, 1.571], [1.368, 1.341, 7.784], [2.021, 3.288, 5.515], [5.068, 5.879, 6.13], [4.662, 3.559, 4.952], [2.497, 0.683, 9.917], [3.602, 9.563, 7.757], [0.918, 9.126, 8.496], [0.553, 3.634, 9.094], [4.361, 3.943, 2.263]], "Y": [[4.492, 10.602, 10.361], [6.129, 2.472, 2.213], [3.855, 7.287, 5.023], [0.667, 4.994, 0.141], [7.548, 10.086, 2.723], [7.703, 4.739, 10.241], [7.206, 1.484, 5.49], [9.747, 8.04, 9.108], [4.177, 10.248, 2.982]], "Zr": [[9.652, 7.351, 1.69], [10.046, 2.295, 7.915], [2.094, 8.193, 1.244]]}}, "structure_relaxed_by_dft": {"cubic_cell_side_angstrom": 10.722, "positions_angstrom": {"Al": [[4.371, 10.323, 6.396], [0.258, 3.764, 5.422], [2.366, 8.244, 7.855], [6.327, 6.286, 7.305], [3.113, 3.726, 4.078], [4.317, 2.765, 6.517], [3.219, 2.834, 1.352], [8.821, 5.523, 6.888], [0.344, 7.232, 5.788], [7.114, 6.957, 3.343], [6.453, 8.249, 0.375], [0.612, 2.507, 2.351], [6.065, 4.747, 4.974], [4.313, 7.281, 9.66], [1.68, 1.456, 5.925], [4.619, 4.273, 9.122], [1.149, 10.716, 8.948], [6.889, 2.163, 8.584], [1.109, 5.995, 3.379]], "Hf": [[0.381, 9.951, 3.426], [8.417, 8.932, 5.747], [2.194, 2.607, 9.336], [6.922, 9.608, 8.332], [4.241, 5.955, 1.999], [8.856, 4.261, 2.906], [9.37, 1.546, 0.452]], "O": [[0.32, 7.953, 0.279], [5.238, 5.893, 8.778], [9.42, 6.099, 10.6], [10.484, 3.34, 3.744], [7.802, 5.725, 8.286], [8.516, 2.735, 9.639], [3.395, 8.671, 10.626], [7.452, 7.581, 1.709], [9.81, 6.99, 7.005], [7.714, 1.134, 1.375], [2.04, 9.938, 2.225], [7.45, 5.547, 5.808], [5.565, 8.593, 9.499], [6.249, 0.617, 9.239], [9.838, 4.147, 6.788], [4.17, 9.378, 4.948], [1.421, 0.184, 4.759], [2.781, 5.477, 3.759], [10.638, 2.032, 5.971], [10.264, 8.605, 5.01], [9.883, 3.282, 1.287], [6.828, 7.974, 7.063], [10.709, 5.464, 2.142], [1.995, 7.592, 6.228], [5.289, 6.719, 0.47], [3.555, 3.399, 7.981], [1.529, 2.832, 0.68], [2.308, 2.617, 2.955], [7.943, 8.752, 10.116], [6.028, 3.377, 9.608], [8.515, 10.625, 4.709], [7.096, 8.393, 4.275], [8.68, 6.186, 3.363], [9.49, 9.232, 2.28], [3.765, 7.797, 2.74], [0.398, 5.639, 4.968], [4.28, 1.395, 1.299], [5.71, 5.927, 3.564], [8.813, 9.56, 7.643], [8.204, 1.584, 7.444], [2.417, 6.072, 1.129], [10.578, 0.916, 2.156], [10.385, 0.735, 9.593], [3.493, 3.831, 10.439], [3.57, 1.196, 6.178], [7.304, 3.459, 4.119], [5.989, 2.696, 7.037], [2.788, 6.892, 8.864], [5.963, 0.789, 3.627], [5.699, 9.59, 1.364], [0.834, 7.711, 3.012], [6.133, 10.526, 6.609], [7.37, 4.219, 1.577], [1.358, 1.327, 7.755], [2.037, 3.273, 5.489], [5.044, 5.825, 6.125], [4.666, 3.518, 4.921], [2.491, 0.673, 9.881], [3.615, 9.486, 7.736], [0.918, 9.082, 8.457], [0.535, 3.627, 9.053], [4.318, 3.925, 2.283]], "Y": [[4.483, 10.567, 10.332], [6.104, 2.471, 2.2], [3.857, 7.256, 5.004], [0.682, 5.021, 0.097], [7.506, 10.058, 2.716], [7.65, 4.755, 10.216], [7.178, 1.496, 5.468], [9.715, 8.006, 9.077], [4.137, 10.235, 2.986]], "Zr": [[9.606, 7.324, 1.681], [10.01, 2.273, 7.871], [2.087, 8.17, 1.238]]}}, "run_times": ["melt and quench on the learned potential PET-MAD-S 1.6 (with VASP's single points, to correct its pressure), 6 runs (100 to 103 atoms): 3,064 to 7,399 s each on 4 vCPUs (AMD EPYC, Intel Xeon).", "r²SCAN+rVV10 relaxation in VASP, 6 runs (100 to 103 atoms): 289 to 721 s each on 16 vCPUs (AMD EPYC, Intel Xeon).", "r²SCAN response to a field in VASP, 4 runs (100 to 103 atoms): 1,046 to 1,755 s each on 16 vCPUs (AMD EPYC, Intel Xeon).", "r²SCAN+rVV10 force constants in VASP, 4 runs (100 to 103 atoms): 449 to 760 s each on 16 vCPUs (AMD EPYC, Intel Xeon).", "r²SCAN+rVV10 elastic constants in VASP, 6 runs (100 to 103 atoms): 682 to 1,017 s each on 16 vCPUs (AMD EPYC, Intel Xeon).", "HSE06 levels in VASP, 4 runs (100 to 103 atoms): 154 to 304 s each on 16 vCPUs (AMD EPYC, Intel Xeon).", "r²SCAN optical spectrum in VASP, 4 runs (100 to 103 atoms): 478 to 878 s each on 16 vCPUs (AMD EPYC, Intel Xeon)."]}